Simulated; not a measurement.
{"formula": "Ni5Ge", "space_group": "Cmme", "property": "Bader charges", "method": {"name": "r²SCAN, with Bader's analysis of the density", "program": "our DFT code", "known_error": "In our tests on over 100 crystals, our DFT code's and VASP's mean charges of an element differed by 0.01 e in the median, and by about 0.3 e at most, in perchlorates, where our DFT code's match a calculation with all the electrons."}, "notes": ["Sites are numbered by element in the order of the structure's list, and are given only where an element's atoms differ by 0.05 e or more.", "A Bader charge is not an oxidation state: in a salt it's usually smaller, and in an alloy it also counts how the atoms share the space.", "Our own script averages the atoms' charges, and gives any maximum of the density on a bond between two like atoms of a non-metal or metalloid to those atoms.", "Electrons between the atoms, as in an electride, count as an atom's unless the density has a maximum there.", "The remaining notes are on the crystal's structure and ground state.", "r²SCAN can give a metal moments that are too large, or that the real one lacks, and can choose the wrong order."], "structure": {"cell": {"a": 5, "b": 6.884, "c": 7.583}, "sites": [["Ni", "4a", 0.25, 0, 0], ["Ni", "4g", 0, 0.25, 0.1728], ["Ni", "4g", 0, 0.25, 0.4992], ["Ni", "8l", 0.25, 0, 0.3366], ["Ge", "4g", 0, 0.25, 0.8337]], "relaxed_in": "r²SCAN", "starting_structure": "a calculated one, made by putting other elements into a structure from the Materials Project or the Crystallography Open Database and relaxing it with the learned potential PET-OMat"}, "values": {"mean_charges_e": {"Ni": -0.03, "Ge": 0.17}, "charges_of_unlike_sites_e": {"Ni1": -0.07, "Ni2": -0.03, "Ni3": -0.01, "Ni4": -0.03}, "mean_basin_volumes_Å3": {"Ni": 10.6, "Ge": 12.4}}, "ground_state": {"method": "r²SCAN", "program": "our DFT code", "energy_above_hull_meV_per_atom": 41, "magnetic_order": "antiferromagnetic"}, "run_times": {"this_property": ["Our DFT code, r²SCAN single point with Bader charges (24 atoms, 384 k-points, spin-polarised): 1.7 min on 16 vCPUs (AMD EPYC)."]}}